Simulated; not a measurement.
{"formula": "TiNbAu4", "space_group": "P4/mmm", "property": "Mössbauer parameters", "of": {"nucleus": "197Au"}, "method": {"name": "r²SCAN", "program": "dft", "known_error": "Those of linear gold(I) were 11 to 38% too small, and those of square-planar gold(III) up to 1.9 mm/s off, most of all where the measured one is near zero. These runs use the DFT code's usual PAW data, as the ground state did."}, "notes": ["The hyperfine field rests on the calculated magnetic order, leaves out its orbital and dipolar parts, which can be as large, and isn't given as a value. It has hardly been tested at this nucleus, and may be several times off.", "Spin–orbit coupling is left out, which can move the gradients at and beside Au. In our tests it moved some heavy elements' by next to nothing, and Bi's in Bi₂Se₃ by over half.", "The gradients are those of the magnetic state, whose order, uneven filling of the orbitals or slight distortion can give a site a gradient or an asymmetry that the structure's symmetry forbids.", "The line was fitted to shifts from −1.47 to +2.45 mm/s, so one outside that range may be further off.", "The remaining notes are on the crystal's structure and ground state.", "r²SCAN can give a metal moments that are too large, or that the real one lacks, and can choose the wrong order."], "caution": "The crystal's structure or ground state is in some doubt; see the notes after the results.", "values": {"sites": {"Au1": {"isomer_shift_mm_per_s": null, "quadrupole_splitting_mm_per_s": -0.47, "Vzz_1e21_V_per_m2": -4.44, "asymmetry": 0, "Vzz_axis": "along c", "contact_hyperfine_field_T": null}, "Au2": {"isomer_shift_mm_per_s": null, "quadrupole_splitting_mm_per_s": -0.51, "Vzz_1e21_V_per_m2": -4.79, "asymmetry": 0, "Vzz_axis": "along c", "contact_hyperfine_field_T": null}}}, "structure": {"cell": {"a": 2.956, "c": 11.901}, "sites": [["Ti", "1a", 0, 0, 0], ["Nb", "1d", 0.5, 0.5, 0.5], ["Au", "2g", 0, 0, 0.3351], ["Au", "2h", 0.5, 0.5, 0.1563]], "relaxed_in": "r²SCAN", "starting_structure": "a calculated one from the Alexandria database"}, "ground_state": {"method": "r²SCAN", "program": "dft", "energy_above_hull_meV_per_atom": 68, "magnetic_order": "ferromagnetic", "kind_of_order_is_decided_in_this_method": false}, "notes_on_the_results": {"notes": ["The parameters are for atoms at rest. Velocities are for the γ ray of 77.3 keV. The splitting has the sign of eQVzz, for the ground level's tabulated quadrupole moment Q of +547 mb (Stone, IAEA, INDC(NDS)-0833, 2021). A site's number counts its element's sites in the structure's order.", "At Au1 the isomer shift comes out as +2.95 mm/s.", "At Au1 the calculation gives a contact hyperfine field of −4.6 T, counted as positive along the crystal's net spin moment.", "At Au2 the isomer shift comes out as +3.37 mm/s.", "At Au2 the calculation gives a contact hyperfine field of −38.2 T, counted as positive along the crystal's net spin moment.", "By Löwdin's projections in the DFT code, Au1's d orbitals hold 9.62 electrons, and dxy + dx²−y² − (dxz + dyz)/2 − dz² is +0.03, with z along the axis of Vzz; Au2's d orbitals hold 9.65 electrons, and dxy + dx²−y² − (dxz + dyz)/2 − dz² is +0.02, with z along the axis of Vzz. These counts move charge from anions to cations, so they compare only between sites with like neighbours, and to about 0.03 electron. A positive imbalance makes Vzz more positive, but uneven p orbitals, which aren't counted, often outweigh it.", "The isomer shift is against a source in Pt, from the density at the nucleus by a straight line that is fitted to the measured shifts of 12 sites. It misses those by nearly a fifth of their range, so the shift isn't given as a value.", "The remaining notes are on the crystal's structure and ground state.", "The magnetic order is undecided, since the lowest states are too close to rank with confidence."]}, "run_times": {"this_property": ["r²SCAN single point with electric field gradients (6 atoms, 3,920 k-points, spin-polarised): 38 s on 16 vCPUs (Intel Xeon).", "r²SCAN single point with electric field gradients on a coarser k-mesh as a check (6 atoms, 1,800 k-points, spin-polarised): 54 s on 4 vCPUs (Intel Xeon).", "r²SCAN single point (6 atoms, 1,152 k-points, spin-polarised): 78 s on 4 vCPUs (Intel Xeon).", "Together these used 19 vCPU-minutes."]}}